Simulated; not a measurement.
{"formula": "La3Zn2", "space_group": "P4/mmm", "property": "a calculation that gave no result", "of": {"calculation": "magnetocrystalline anisotropy", "settings": {"functional": "r2SCAN", "self-consistent": false}}, "method": {"name": "magnetocrystalline anisotropy, for the crystal as relaxed in r²SCAN", "program": "dft"}, "notes": ["The remaining notes are on the crystal's structure and ground state.", "r²SCAN can give a metal moments that are too large, or that the real one lacks, and can choose the wrong order."], "structure": {"cell": {"a": 3.764, "c": 20.156}, "sites": [["La", "1a", 0, 0, 0], ["La", "1d", 0.5, 0.5, 0.5], ["La", "2g", 0, 0, 0.1849], ["La", "2g", 0, 0, 0.3685], ["Zn", "2h", 0.5, 0.5, 0.0922], ["Zn", "2h", 0.5, 0.5, 0.2791]], "relaxed_in": "r²SCAN", "starting_structure": "a calculated one from the Alexandria database"}, "ground_state": {"method": "r²SCAN", "program": "dft", "energy_above_hull_meV_per_atom": 6, "magnetic_order": "antiferromagnetic"}, "notes_on_the_results": {"notes": ["The anisotropy is not settled, since the spins' response to spin–orbit coupling could not be solved."]}, "run_times": {"this_calculation": ["r²SCAN single point with force-theorem magnetic anisotropy, stopped by an error (10 atoms, 162 k-points, spin-polarised): 2.6 min on 16 vCPUs (AMD EPYC)."]}}